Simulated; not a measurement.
{"formula": "Zn5TeSe4", "space_group": "I-4m2", "property": "point defect", "of": {"defect": "F on Te's site"}, "method": {"name": "DD-RSH-CAM supercell at one k-point, with the atoms held where r²SCAN left them after a search in PBEsol, and corrected for its size", "program": "VASP 6.6.1, with our DFT code for the band gap and the permittivities, and pydefect 0.10.1 for the correction", "known_error": "Seventeen donors' levels were 0.19 eV from measured ones on average, but the six deeper than 0.1 eV were 0.4 off and the worst 1.7."}, "notes": ["Charges from +1 to −1 were calculated, in a supercell of 90 atoms whose images lie 12.2 Å apart. There, at one mean-value k-point, away from Γ, VASP relaxed nine defect structures with PBEsol, and then, with r²SCAN, the best at each charge that the defect held. A relaxation stops, often at its first step in the second functional, once it is predicted to gain under 4 meV more in the first or 8 meV in the second, and that gain is counted. One that runs out of steps may have up to 50 meV left. The size correction (after Kumagai and Oba) uses a static permittivity of 9.7 to 9.8 by axis.", "Only the nearest neighbours are listed, so longer bonds may be left out.", "The remaining notes are on the crystal's structure and ground state.", "The gap in r²SCAN is typically 20 to 30% too narrow, by our tests.", "With spin–orbit coupling a gap in r²SCAN is usually too narrow, so it needn't be nearer the real one than the gap without."], "structure": {"cell": {"a": 4.078, "c": 28.681}, "sites": [["Zn", "2a", 0, 0, 0], ["Zn", "4e", 0, 0, 0.1937], ["Zn", "4e", 0, 0, 0.4033], ["Te", "2c", 0, 0.5, 0.25], ["Se", "4f", 0, 0.5, 0.0483], ["Se", "4f", 0, 0.5, 0.6451]], "relaxed_in": "r²SCAN", "starting_structure": "a calculated one from the Materials Project"}, "values": {"host_band_gap_eV": 2.61, "stable_charges": [1, -1], "transition_levels": [{"charges": "+1/-1", "above_valence_band_eV": 1.81, "below_conduction_band_eV": 0.8}]}, "ground_state": {"method": "r²SCAN", "program": "our DFT code", "energy_above_hull_meV_per_atom": 15, "magnetic_order": "none"}, "notes_on_the_results": {"notes": ["VASP then ran DD-RSH-CAM on three of the defect's structures and on the perfect cell, with the atoms held. Those are the states that were stable in r²SCAN or might become so, and the hybrid hasn't tested any other charge. The valence-band top is the perfect cell's highest level, moved by r²SCAN's step from its k-point to the true top, and the gap of 2.6 eV is DD-RSH-CAM's by our DFT code. These values leave out spin–orbit coupling, which narrows the ground state's gap by 0.21 eV. DD-RSH-CAM's share of exact exchange falls from 100% at short range to 15% at long range, which is the inverse of the crystal's electronic permittivity, and is half way between at 0.4 Å.", "As the Fermi level rises through the gap, the defect's charge goes from +1 to −1. (+1/−1) lies 1.81 eV above the valence-band top and 0.80 eV below the conduction-band bottom. It takes more than one electron at once (negative U), and there the charge 0 lies 0.30 eV higher.", "Counting from the valence-band top, the study from r²SCAN's energies, in HSE06's gap of 2.1 eV, has (+1/−1) at 1.40 eV. That puts (+1/−1) 0.67 eV below HSE06's conduction-band bottom.", "At a charge of +1, it has 2 Zn at 1.99 Å, where Te had 4 Zn at 2.60 Å (of which 2 Zn are now 3.68 to 3.71 Å away), and lies 0.9 Å off the site. At a charge of −1, it has 2 Zn at 1.97 Å, where Te had 4 Zn at 2.60 Å (of which 2 Zn are now 3.06 Å away), and lies 1.2 Å off the site, and 2 Zn atoms have moved 0.8 Å towards the defect's site."]}, "run_times": {"this_property": ["Our DFT code, r²SCAN DFPT permittivity and Born charges with their ground state (10 atoms, 81 k-points, 392-point k-mesh for the density and further k-points of its own for the field's response): 61 s on 16 vCPUs (AMD EPYC).", "Our DFT code, RPA@r²SCAN dielectric matrix at one q-point with its ground state (10 atoms, 9 k-points, 995 empty bands, 150 eV screening cutoff): 37 s on 16 vCPUs (AMD EPYC).", "Our DFT code, DD-RSH-CAM single point (10 atoms, 49 k-points): 28 s on 16 vCPUs (AMD EPYC 9R45).", "Our DFT code, r²SCAN single point (10 atoms, 49 k-points): 7 s on 4 vCPUs (Intel Xeon 6975P-C).", "Our DFT code, HSE06 single point (10 atoms, 49 k-points): 40 s on 16 vCPUs (Intel Xeon).", "Our DFT code, r²SCAN single point with band energies (10 atoms, 81 k-points, bands at 4 k-points): 9 s on 4 vCPUs (Intel Xeon 6975P-C).", "Our DFT code, r²SCAN DFPT Γ-point phonons, permittivity and Born charges with their ground state (10 atoms, 81 k-points, 392-point k-mesh for the density and further k-points of its own for the field's response): 68 s on 16 vCPUs (AMD EPYC).", "pydefect, finite-size charge corrections, 9 runs: 2 to 3 s each on 4 vCPUs, summing to 22 s.", "Its runs, timed or not, include those on the perfect crystal, and the semilocal search for the defect's structures."]}}